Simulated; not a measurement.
{"formula": "Cu2FeV3(PO4)6", "space_group": "P1", "property": "orbital make-up of the electronic states", "method": {"name": "r²SCAN+U (U = 2.5 eV on Fe and 1 eV on V), with Löwdin's projections of the states", "program": "our DFT code", "known_error": "In our tests on eleven compounds of Cr to Ni, VASP's U, which acts on other orbitals than our DFT code's, gave the d states 1 to 9 points more of the valence edge, in one made the lowest empty state another band's, and moved the d states' centre up by up to 0.4 eV and the anion's p down by up to 0.6 in the five where those were compared, while another choice of orbitals often changes a share by 10 to 60% of itself."}, "notes": ["Our DFT code projects the states on free atoms' orbitals, made orthogonal by Löwdin's method, and our own script averages over energy, so counts and shares are approximate.", "A shell's centre is the mean energy of the middle 80% of its filled states, over all its element's atoms, and its marks are the means around their 10% and 90% points. Its count includes its share of the bonds, so a formally empty shell has one too.", "What a shell has below the lowest energy that is counted, as in the 2s bands of N, O and F, is left out, so its count can be short.", "Energies are from the Fermi level, and states are counted down to −12 eV. A shell may have gaps between its marks, so its centre is a mean and needn't be a level. Weight in a distant band can pull a mark far out, and the centre too.", "The U lowers the filled states of the shell that it acts on and raises the empty ones, so these figures depend on its size.", "Densities of states are of both spins, and are converged to about 5%, except beside narrow peaks and in dips. Those at the Fermi level are averaged over about 0.1 eV, so beside a steep edge they take in its tail.", "The rest of the states lies in shells that aren't named, such as most elements' outer s, or in no orbital, as between the atoms. Most metals' empty p shells aren't projected on, so their neighbours' counts and shares take in part of that weight.", "The remaining notes are on the crystal's structure and ground state.", "r²SCAN binds monovalent Cu in oxides too weakly against divalent Cu and the metal, by about 0.1 eV for each Cu atom in our test against measurement. So it makes Cu₂O unstable against CuO and Cu, though the real one is stable.", "r²SCAN+U can choose the wrong magnetic order, or give one to a crystal that really has none.", "With a U, an order of the d orbitals can distort a crystal far more than it really does."], "caution": "The crystal's structure or ground state is in some doubt; see the notes after the results.", "structure": {"cell": {"a": 8.333, "b": 8.397, "c": 8.508, "alpha": 91.29, "beta": 118.85, "gamma": 119.07}, "sites": [["Cu", "1a", 0, 0, 0], ["Cu", "1a", 0.0015, 0.5015, 0.5009], ["Fe", "1a", 0.7173, 0.6423, 0.358], ["V", "1a", 0.2868, 0.8583, 0.1442], ["V", "1a", 0.2881, 0.3593, 0.6442], ["V", "1a", 0.7203, 0.1455, 0.8601], ["P", "1a", 0.2102, 0.4597, 0.2539], ["P", "1a", 0.2166, 0.9569, 0.4653], ["P", "1a", 0.4934, 0.2469, 0.0376], ["P", "1a", 0.5134, 0.7523, 0.9641], ["P", "1a", 0.793, 0.0472, 0.5387], ["P", "1a", 0.7979, 0.5417, 0.7529], ["O", "1a", 0.0236, 0.2635, 0.0892], ["O", "1a", 0.0431, 0.7625, 0.4551], ["O", "1a", 0.1792, 0.4487, 0.4203], ["O", "1a", 0.1857, 0.9386, 0.2702], ["O", "1a", 0.1905, 0.1207, 0.5006], ["O", "1a", 0.1914, 0.6237, 0.1932], ["O", "1a", 0.3123, 0.0823, 0.0551], ["O", "1a", 0.3346, 0.5852, 0.772], ["O", "1a", 0.3715, 0.3054, 0.8755], ["O", "1a", 0.385, 0.813, 0.0022], ["O", "1a", 0.4275, 0.4908, 0.3123], ["O", "1a", 0.4433, 0.0054, 0.6224], ["O", "1a", 0.5723, 0.5028, 0.6891], ["O", "1a", 0.5727, 0.0088, 0.3765], ["O", "1a", 0.6069, 0.1729, 0.991], ["O", "1a", 0.6394, 0.6987, 0.1232], ["O", "1a", 0.6767, 0.4103, 0.2268], ["O", "1a", 0.6858, 0.916, 0.9379], ["O", "1a", 0.8196, 0.8868, 0.5081], ["O", "1a", 0.821, 0.3847, 0.8259], ["O", "1a", 0.824, 0.0738, 0.7339], ["O", "1a", 0.8288, 0.5463, 0.5892], ["O", "1a", 0.9764, 0.2446, 0.5562], ["O", "1a", 0.976, 0.7382, 0.917]], "relaxed_in": "r²SCAN+U (U = 2.5 eV on Fe and 1 eV on V)", "starting_structure": "a calculated one from the Materials Project"}, "values": {"filled_shells": {"Cu 3d": {"electrons_per_atom": 9.4, "centre_eV": -1.76, "lower_mark_eV": -3.8, "upper_mark_eV": -0.7}, "Fe 3d": {"electrons_per_atom": 5.6, "centre_eV": -7.23, "lower_mark_eV": -9.3, "upper_mark_eV": -3.3}, "V 3d": {"electrons_per_atom": 2.9, "centre_eV": -4.45, "lower_mark_eV": -8.6, "upper_mark_eV": -1.0}, "P 3p": {"electrons_per_atom": 1.0, "centre_eV": -7.02, "lower_mark_eV": -8.5, "upper_mark_eV": -4.0}, "O 2p": {"electrons_per_atom": 5.0, "centre_eV": -4.83, "lower_mark_eV": -8.6, "upper_mark_eV": -2.3}}, "states_at_the_fermi_level_per_eV_per_atom": 0.26, "mean_states_per_eV_per_atom_in_ranges_from_the_fermi_level": {"−1.5 to 0 eV": 0.22, "−0.3 to 0 eV": 0.094, "0 to 0.3 eV": 0.14, "0 to 1.5 eV": 0.25}, "shares_at_the_fermi_level_percent": {"Cu 3d": 68, "O 2p": 15, "V 3d": 12, "P 3p": 1, "the rest": 4}, "states_at_the_fermi_level_per_eV_per_atom_of_its_element": {"Cu 3d": 3.14, "Fe 3d": 0.034, "V 3d": 0.38, "P 3p": 0.014, "O 2p": 0.056}}, "ground_state": {"method": "r²SCAN+U", "program": "our DFT code", "energy_above_hull_meV_per_atom": 28, "magnetic_order": "ferrimagnetic", "kind_of_order_is_decided_in_this_method": false}, "notes_on_the_results": {"notes": ["Within 1.5 eV of the Fermi level the density of states, per eV and atom and averaged over about 0.1 eV, is highest (0.91) at +1.45 eV. Unaveraged, it is under 0.002, as in a gap or a very light band, from about +0.67 to +1.27 eV.", "The remaining notes are on the crystal's structure and ground state.", "The crystal's relaxation began in space group R3 with 36 atoms in the primitive cell, and didn't keep that symmetry.", "The magnetic order is undecided, since the lowest states are too close to rank with confidence.", "The electrons with a U may settle in several states, and this is the lowest that a search found in this cell.", "The ground state's Fermi level lies about 0.1 eV above a gap of about 0.4 eV, with 1 electron between them for every 36 atoms.", "The crystal comes out as a metal with its U, which suits insulators: a U favours moments, and an order of charges or orbitals that would open a gap can be missed."]}, "run_times": {"this_property": ["Our DFT code, r²SCAN+U single point with density of states (72 atoms, 75 k-points, 405-point k-mesh for the density of states, spin-polarised): 40 min on 32 vCPUs (AMD EPYC)."]}}